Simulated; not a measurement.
{"material": "amorphous ZnGa₂O₄", "nominal_atomic_percent": {"Ga": 28.57, "O": 57.14, "Zn": 14.29}, "how_its_cells_were_made": "The learned potential PET-MAD-S 1.6 cooled 6 melts of about 98 atoms (starting temperature 2900 to 3300 K) at 63 to 73 K/ps, with its pressure corrected to DFT's, to 45% of their starting temperature, and then to 300 K in a few ps. VASP, in r²SCAN+rVV10 without spin, then relaxed each glass's atoms and volume at 0 K. Springs kept the hot anions from pairing. So fast a quench leaves more disorder than a real glass has, and the composition may really crystallise or unmix.", "cell": "Number 5 of 6. One cell's values scatter about the glass's.", "atoms_in_the_cell": {"Ga": 28, "O": 56, "Zn": 14}, "structure": {"method": "A learned potential's quench, last relaxed in r²SCAN+rVV10 by our DFT code.", "cubic_cell_side_angstrom": 10.595, "positions_angstrom": {"Ga": [[1.47, 2.03, 4.96], [4.76, 1.57, 7.63], [9.71, 6.93, 9.86], [8.48, 8.99, 5.94], [9.77, 1.18, 2.02], [3.1, 10.11, 8.87], [4.37, 6.16, 3.02], [3.14, 9.69, 5.95], [2.5, 2.57, 9.47], [9.97, 2.17, 9.63], [4.54, 5.95, 9.35], [6.85, 7.82, 8.51], [6.79, 6.82, 1.01], [6.37, 3.53, 5.56], [3.26, 4.02, 6.47], [1.57, 7.97, 2.58], [5.51, 4.09, 0.89], [8.02, 9.56, 10.56], [7.73, 1.18, 7.36], [0.54, 9.88, 10.44], [7.57, 6.35, 3.88], [3.6, 10.23, 3.1], [3.72, 8.22, 0.63], [7.94, 9.42, 2.93], [9.5, 3.48, 6.3], [5.99, 0.27, 5.05], [0.01, 5.32, 3.63], [8.96, 4.41, 1.34]], "O": [[3.6, 1.05, 9.78], [2.45, 8.18, 6.64], [9.65, 10.1, 2.81], [9.67, 8.8, 10.14], [6.39, 1.74, 8.5], [1.89, 0.42, 5.75], [3.52, 1.44, 2.69], [5.16, 7.04, 0.18], [5.88, 2.29, 1.08], [2.63, 3.28, 0.51], [0.79, 3.13, 9.01], [0.99, 4.38, 2.43], [9.04, 4.52, 7.83], [4.29, 4.55, 2.16], [7.16, 4.97, 1.09], [2.73, 5.75, 9.61], [8.0, 8.17, 4.33], [7.91, 2.59, 6.1], [5.37, 1.78, 5.87], [3.27, 8.44, 9.48], [8.95, 5.68, 2.86], [0.86, 6.94, 3.91], [3.3, 2.71, 7.8], [6.81, 9.45, 9.24], [2.8, 3.27, 4.84], [0.71, 1.52, 3.32], [0.18, 1.09, 0.41], [4.52, 9.81, 4.67], [4.36, 9.72, 1.5], [7.62, 8.44, 1.41], [5.57, 4.43, 9.64], [6.88, 0.27, 3.45], [1.52, 8.82, 0.96], [2.04, 5.31, 6.85], [4.13, 10.42, 7.4], [2.1, 9.34, 3.68], [10.06, 9.81, 5.88], [8.92, 2.79, 2.35], [3.96, 6.33, 4.77], [8.13, 7.7, 7.16], [7.14, 5.51, 5.46], [7.22, 10.32, 6.33], [5.06, 4.34, 6.58], [7.81, 6.67, 9.74], [0.23, 2.3, 6.28], [0.19, 6.75, 8.41], [6.11, 6.76, 2.83], [10.22, 5.52, 0.37], [9.27, 1.03, 8.34], [3.11, 7.08, 2.0], [8.59, 3.23, 10.27], [8.15, 0.57, 0.79], [10.0, 4.98, 5.35], [1.27, 10.38, 8.8], [5.38, 6.87, 7.94], [6.14, 3.34, 3.78]], "Zn": [[0.3, 0.4, 7.18], [5.33, 6.23, 6.12], [7.11, 2.1, 2.69], [1.83, 2.6, 2.11], [2.13, 6.71, 5.43], [4.26, 3.07, 3.53], [7.14, 1.79, 10.27], [4.39, 1.05, 0.92], [0.63, 4.88, 8.19], [7.57, 4.63, 9.23], [1.69, 5.05, 0.63], [8.83, 6.04, 6.61], [0.41, 10.16, 4.26], [2.09, 7.25, 8.34]]}}, "density": {"method": "The volume that VASP's r²SCAN+rVV10 gave after the learned potential's quench.", "known_error": "It was 4% from the measured density (root mean square) in 45 oxide glasses and dense films.", "g_per_cm3": 5.25}, "thermal_conductivity": {"method": "Calculated by the harmonic theory of Allen and Feldman, in r²SCAN+rVV10 without spin, by our plane-wave PAW DFT code. That relaxed the cell's atoms again at its volume, to 0.003 eV/Å, and found its force constants by perturbation theory, at 500 eV and Γ. They were interpolated to 4×4×4 wavevectors, with the long-ranged forces of the Born charges. A mode's diffusivity sums its couplings to the others by the heat flux, and we gave that sum's delta function a Gaussian's standard deviation of 1 meV, which is four spacings of the lower half of the modes. The modes have Bose–Einstein statistics, and the structure is frozen at every temperature. Anharmonicity, the long free paths of sound waves, any electrons' heat and a film's interfaces are left out.", "known_error": "It usually reads low, and it failed its check on films. For about 55 bulk oxide glasses at room temperature, it gave a median 0.8 of the measured value, and 0.65 to 1.1 for eight in ten. About a quarter of those were measured as diffusivities, which we multiplied by our own heat capacities. For 19 oxide and nitride films the median was 0.8 too, but that range was 0.5 to 1.6, and it predicted the changes between one laboratory's films no better than assuming none. In–Zn and In–Ga–Zn oxides read 0.45 to 0.75, and no oxide of Hf or Zr could be checked. Other temperatures are nearly unchecked, and the cold values can be much lower still, as Si₃N₄'s was at 100 K.", "at_300_k_w_per_m_k": 0.828, "along_x_y_and_z_at_300_k_w_per_m_k": [0.797, 0.787, 0.901], "by_temperature_w_per_m_k": {"100 K": 0.499, "150 K": 0.639, "200 K": 0.727, "250 K": 0.786, "300 K": 0.828, "400 K": 0.88, "500 K": 0.909, "600 K": 0.927}}, "dielectric_response": {"method": "Perturbation theory in r²SCAN+rVV10 by our DFT code, on a shifted 2×2×2 mesh, with the ions' part from the harmonic modes at Γ. One soft mode can dominate that part in a cell.", "known_error": "These weren't themselves checked against measurements. In 356 oxide cells both constants were a median 2% above those of a method in VASP, whose static constant erred by about 25% against measured oxides. That one was 1.6 to 1.8 times too high for five of nine films with much La or Zr, and only 0.4 to 0.6 of the four highest measured constants, those of Nb₂O₅, SrTa₂O₆, LaLuO₃ and a bismuth borate.", "electronic_dielectric_constant": 3.66, "static_dielectric_constant": 11.5, "mean_born_charges_e": {"Ga": 2.87, "O": -1.97, "Zn": 2.15}}, "run_times": ["r²SCAN+rVV10 relaxation, perturbation theory with a field and Allen–Feldman sums in our DFT code (98 atoms): 567 s on 16 vCPUs (AMD EPYC)."]}